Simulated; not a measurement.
{"formula": "CaLaMnRuO6", "space_group": "Pc", "property": "refractive index and optical absorption", "method": {"name": "r²SCAN+U by independent particles, moved to HSE06's gap, without excitons, local fields, phonons or spin–orbit coupling", "program": "dft", "known_error": "We have no test on magnets, and in our tests on 54 other crystals with direct gaps over 1.2 eV, it missed the refractive index measured below the gap by 3% on average."}, "notes": ["The onsets share the error of HSE06's gap. In our tests on 44 magnetic insulators of 3d metals, HSE06 missed the measured gap, mostly an edge of absorption, by 0.7 eV on average, and was usually too wide.", "Coordinates of k are in the reciprocal axes of the conventional cell.", "The remaining notes are on the crystal's structure and ground state.", "r²SCAN+U can choose the wrong magnetic order, or give one to a crystal that really has none."], "caution": "Some of these results are doubtful; see the notes after them.", "values": {"refractive_index_at_long_wavelengths": 3.12, "electronic_permittivity": 9.73, "refractive_index_at_589_nm": 1.8, "refractive_index_at_589_nm_by_polarisation": {"along b": 1.74, "at 61° from a": 1.82, "at 26° from c": 1.86}, "birefringence_at_long_wavelengths": 0.162, "birefringence_at_589_nm": 0.121, "abbe_number": null, "onset_of_direct_absorption_at_1_per_μm_eV": 0.85, "onset_above_band_gap_eV": 0.01, "onset_of_direct_absorption_at_10_per_μm_eV": 1.07, "direct_absorption_at_589_nm_per_μm": 9.9, "efficiency_of_an_ideal_solar_cell_0.5_μm_thick_by_direct_absorption_percent": 26.0}, "structure": {"cell": {"a": 5.502, "b": 5.668, "c": 9.562, "beta": 125}, "sites": [["Ca", "2a", 0, 0.1932, 0], ["La", "2a", 0.477, 0.2959, 0.5013], ["Mn", "2a", 0.7345, 0.2491, 0.2492], ["Ru", "2a", 0.2372, 0.2495, 0.7518], ["O", "2a", 0.0889, 0.0342, 0.299], ["O", "2a", 0.3734, 0.4626, 0.1991], ["O", "2a", 0.4757, 0.0501, 0.7056], ["O", "2a", 0.5746, 0.277, 0.9913], ["O", "2a", 0.9092, 0.2181, 0.509], ["O", "2a", 0.994, 0.4416, 0.7982]], "relaxed_in": "r²SCAN+U (U = 1.7 eV on Mn)", "starting_structure": "a calculated one from the Materials Project"}, "ground_state": {"method": "r²SCAN+U", "program": "dft", "energy_above_hull_meV_per_atom": 4, "magnetic_order": "ferrimagnetic"}, "notes_on_the_results": {"notes": ["Every transition is moved up by 0.60 eV, which makes the least direct gap 0.84 eV, as in HSE06. That is also its band gap.", "The transition across r²SCAN+U's least direct gap, at the zone-boundary point k = (0.5, 0, 0), is weak: its Kane energy 2|p|²/m is 0.51 eV, as a mean over polarisations. No transition at that point up to 3.0 eV higher has a mean Kane energy of 1 eV.", "Some polarisation reaches 1 per μm at 0.84 eV, and at 0.98 eV all of them do, a spread of 0.14 eV. The first polarisation lies at 50° from c and the last at 21° from a, 84° apart.", "Up to 8 eV, the mean ε₂, smoothed by 0.1 eV, has peaks of 14 at 1.3 eV, 6.9 at 4.1 eV, 4.3 at 6.0 eV and 5.9 at 7.8 eV.", "Light of 589 nm lies above the direct gap, so the index there is the real part of a complex one, which we haven't tested and which can change fast with the wavelength. The mean index rises by 0.6211 from 656 to 486 nm, for an Abbe number of 1.3, which doesn't count, since the crystal absorbs at or near those wavelengths.", "Sunlight (AM1.5G) offers 52.4 mA/cm² above the band gap of 0.84 eV, of which a film 500 nm thick on a mirror, with no reflection at its front, absorbs 50.8. With only the radiative loss of a perfect absorber with that gap, a film's efficiency would be 26.0%. That is as uncertain as the absorption near the edge.", "The shift exceeds the gap that it corrects, so the strength of the absorption near the edge is uncertain. Where that absorption is strong, the index is uncertain too, even at long wavelengths. In a magnet one shift for all transitions is crude, and those within an ion's own shell, which colour many such crystals, are missing. r²SCAN+U misplaces the f levels of La, so the transitions from or to them are unreliable.", "HSE06 can hold up moments and open a false gap in a compound of a 4d or 5d metal that is really a metal, as many ruthenates and molybdates are.", "The remaining notes are on the crystal's structure and ground state.", "The crystal has moments on Ru, which has no U, and in our tests on such compounds so narrow a gap in r²SCAN+U was typically a seventh of HSE06's.", "The ground state leaves out spin–orbit coupling, which is strong on Ru, and can change or remove the moments, and with them the order and any gap."]}, "run_times": {"this_property": ["HSE06 single point with band energies, 2 runs (20 atoms, 36 k-points, spin-polarised): 77 s (bands at 7 k-points) and 81 s (bands at 5 k-points) on 16 vCPUs (AMD EPYC).", "PBEsol+U single point (20 atoms, 12 k-points, spin-polarised): 14 s on 4 vCPUs (AMD EPYC).", "HSE06 single point (20 atoms, 36 k-points, spin-polarised): 52 s on 16 vCPUs (AMD EPYC).", "r²SCAN+U single point with independent-particle optics (20 atoms, 150 k-points, 75-point k-mesh for the optics, 200 bands, k·p interpolation between the k-points, spin-polarised): 81 s on 16 vCPUs (AMD EPYC).", "r²SCAN+U single point with independent-particle optics (20 atoms, 150 k-points, 1 k-point for the optics, 78 empty bands, spin-polarised): 1.7 min on 16 vCPUs (AMD EPYC).", "Together these used 1.8 vCPU-hours."]}}